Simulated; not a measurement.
{"formula": "Ga2SeS2", "space_group": "I4_1md", "property": "band gap under pressure", "method": {"name": "r²SCAN+rVV10, from cells of slightly less and more volume with the shape and atoms relaxed, at 0 K", "program": "dft", "known_error": "In our tests of r²SCAN on nine mostly stiff crystals without moments, the gap's dE/d ln V was on average 1.0 eV from the measured one and its dE/dP 7 meV per GPa, though a soft crystal's error per GPa can be many times that."}, "notes": ["The remaining notes are on the crystal's structure and ground state.", "The gap in r²SCAN+rVV10 is typically 20 to 30% too narrow, by our tests."], "caution": "Some of these results are doubtful; see the notes after them.", "structure": {"cell": {"a": 6.854, "c": 10.354}, "sites": [["Ga", "8b", 0, 0.2292, 0], ["Se", "4a", 0, 0, 0.6108], ["S", "8b", 0, 0.252, 0.2198]], "relaxed_in": "r²SCAN+rVV10", "starting_structure": "a calculated one from the Open Quantum Materials Database"}, "values": {"gap_slope_with_pressure_meV_per_GPa": null, "gap_slope_with_log_volume_eV": null, "least_direct_gap_slope_with_log_volume_eV": null, "hydrostatic_bulk_modulus_GPa": 32.7}, "ground_state": {"method": "r²SCAN+rVV10", "program": "dft", "energy_above_hull_meV_per_atom": 9, "band_gap_eV": 2.89, "magnetic_order": "none"}, "notes_on_the_results": {"notes": ["With 2% less and more volume (steps of 0.02 in ln V), and the shape and atoms relaxed, the pressure changes by +0.68 and −0.63 GPa, which is a bulk modulus of 32.7 GPa. Each 1% of volume changes a by 0.29% and c by 0.42%.", "The r²SCAN+rVV10 gap changes by −36 meV when squeezed and by −12 meV when stretched. Those make no single slope. The squeezed side alone gives a dE/d ln V of 1.81 eV and the stretched side −0.60, and neither counts as a result.", "The least direct gap changes by +17 meV when squeezed and by −33 meV when stretched. Those make no single slope. The squeezed side alone gives a dE/d ln V of −0.85 eV and the stretched side −1.67, and neither counts as a result."]}, "run_times": {"this_property": ["r²SCAN+rVV10 relaxation in a fixed cell, 5 runs (10 atoms, 200 k-points): from 9 s (1 step) to 39 s (5 steps) on 16 vCPUs (AMD EPYC), summing to 92 s.", "r²SCAN+rVV10 single point with band energies, 3 runs (10 atoms, 75 k-points): from 16 s (bands at 32 k-points) to 19 s (bands at 33 k-points) on 4 vCPUs (AMD EPYC), summing to 51 s.", "Together these used 28 vCPU-minutes."]}}